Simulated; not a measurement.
{"formula": "Sr2SmNbO6", "space_group": "P2_1/c", "property": "phonon spectrum", "method": {"name": "harmonic phonons by finite displacements in r²SCAN", "program": "Our DFT code for the forces and phonopy 4.13 for the interpolation, with our own scripts for the force constants and sums", "known_error": "In our tests of r²SCAN on insulators without moments, the highest optical frequency at Γ, without any longitudinal shift, was typically 1.3% from the measured one (91 crystals) and the entropy at 298 K 1.2% (62), with nine in ten within about 6 and 4%, but one soft polar mode was 30% too low."}, "notes": ["The force constants are from frozen waves at 8 distinct wavevectors, on a superlattice that is at least 11 Å across.", "The LO–TO splitting is from Born charges and ε∞ found by perturbation theory in our DFT code with r²SCAN.", "The sums over the modes are given whether or not the crystal survives to each temperature, and leave out anharmonicity and thermal expansion.", "The sums also lack the part of the 4f electrons that are held in the core.", "An instability between the calculated wavevectors could be missed, as could a weak one to a uniform strain.", "The Debye temperature is that of a Debye spectrum with the same mean frequency, and can lie far from the usual one, which rests on the sound waves.", "The dispersion's lines are in the reciprocal axes of the conventional cell, and run from Γ up to the wave that doubles the primitive cell. A point with * is interpolated, which is least sure for the lowest branches, and can make a real mode imaginary. At ζ = 0 the longitudinal modes have their shift for that direction.", "Wavevectors q are in the reciprocal axes of the conventional cell.", "Our tests of these vibrations against measurement had no crystal with a partly filled 4f shell in the core.", "The remaining notes are on the crystal's structure and ground state.", "Sm is calculated as trivalent, with its 4f electrons held in the core, so their moment and levels are left out. Its PAW file is pslibrary's, regenerated with an added f projector that was set by agreement with VASP.", "Sm's empty 4f level may really lie below the conduction band, and narrow the gap.", "The gap in r²SCAN is usually too narrow, unless a real 4f level lies inside it."], "caution": "The crystal's structure or ground state is in some doubt; see the notes after the results.", "values": {"has_imaginary_modes": false, "highest_frequency_cm-1": 769, "optical_frequencies_at_gamma_cm-1": [82, 82, 93, 102, 109, 109, 110, 114, 117, 117, 123, 140, 141, 147, 148, 154, 161, 161, 164, 174, 181, 184, 193, 201, 219, 225, 241, 241, 251, 272, 274, 281, 304, 313, 315, 323, 346, 359, 369, 373, 400, 411, 415, 428, 444, 458, 466, 473, 477, 491, 499, 528, 536, 542, 673, 758, 769], "frequencies_at_zone_boundary_cm-1": {"q = (0, 0, 1/2)": [57, 57, 62, 62, 90, 90, 106, 106, 113, 113, 120, 120, 132, 132, 136, 136, 149, 149, 152, 152, 173, 173, 190, 190, 191, 191, 205, 205, 238, 238, 253, 253, 268, 268, 298, 298, 316, 316, 337, 337, 384, 384, 402, 402, 421, 421, 430, 430, 464, 464, 491, 491, 509, 509, 537, 537, 687, 687, 762, 762], "q = (1/2, 0, 0)": [61, 61, 70, 79, 81, 88, 92, 94, 100, 103, 106, 112, 133, 142, 144, 148, 153, 161, 171, 181, 182, 186, 188, 190, 197, 201, 205, 206, 224, 228, 254, 261, 269, 275, 299, 313, 325, 333, 338, 349, 355, 359, 385, 396, 437, 438, 440, 444, 498, 499, 500, 503, 510, 511, 515, 516, 703, 707, 751, 752], "q = (1/2, 1/2, 1/2)": [61, 61, 64, 64, 95, 95, 97, 97, 102, 102, 107, 107, 115, 115, 128, 128, 149, 149, 163, 163, 180, 180, 183, 183, 206, 206, 208, 208, 234, 234, 256, 256, 272, 272, 300, 300, 347, 347, 350, 350, 362, 362, 382, 382, 425, 425, 444, 444, 468, 468, 475, 475, 496, 496, 538, 538, 674, 674, 758, 758], "q = (0, 1/2, 1/2)": [61, 61, 80, 80, 81, 81, 94, 94, 95, 95, 113, 113, 142, 142, 163, 163, 168, 168, 172, 172, 178, 178, 187, 187, 199, 199, 204, 204, 244, 244, 252, 252, 267, 267, 308, 308, 332, 332, 352, 352, 368, 368, 389, 389, 423, 423, 429, 429, 501, 501, 502, 502, 514, 514, 516, 516, 708, 708, 751, 751], "q = (1/2, 1/2, 0)": [70, 70, 81, 81, 86, 86, 96, 96, 98, 98, 105, 105, 117, 117, 123, 123, 159, 159, 170, 170, 178, 178, 189, 189, 208, 208, 214, 214, 245, 245, 258, 258, 276, 276, 306, 306, 338, 338, 342, 342, 366, 366, 378, 378, 426, 426, 446, 446, 473, 473, 482, 482, 517, 517, 523, 523, 684, 684, 754, 754], "q = (1/2, 0, 1/2)": [72, 72, 74, 74, 84, 84, 92, 92, 103, 103, 111, 111, 132, 132, 145, 145, 150, 150, 171, 171, 179, 179, 188, 188, 194, 194, 204, 204, 245, 245, 252, 252, 266, 266, 309, 309, 326, 326, 338, 338, 364, 364, 388, 388, 437, 437, 444, 444, 480, 480, 501, 501, 504, 504, 528, 528, 695, 695, 755, 755], "q = (0, 1/2, 0)": [73, 73, 79, 79, 81, 81, 94, 94, 102, 102, 117, 117, 122, 122, 154, 154, 158, 158, 174, 174, 176, 176, 182, 182, 196, 196, 219, 219, 243, 243, 253, 253, 275, 275, 306, 306, 322, 322, 343, 343, 377, 377, 393, 393, 416, 416, 435, 435, 474, 474, 508, 508, 513, 513, 524, 524, 697, 697, 754, 754]}, "dispersion_cm-1": {"(ζ, 0, 0)": {"ζ = 0": [0, 0, 0, 82, 87, 93, 104, 109, 109, 110, 117, 117, 120, 123, 140, 144, 147, 148, 154, 161, 164, 174, 181, 184, 190, 193, 219, 224, 225, 241, 246, 253, 272, 274, 281, 304, 313, 319, 346, 357, 369, 373, 400, 411, 413, 415, 428, 444, 459, 466, 473, 486, 499, 528, 536, 542, 673, 689, 758, 769], "ζ = 1/4*": [49, 58, 68, 78, 84, 86, 101, 101, 106, 108, 113, 122, 123, 136, 138, 141, 145, 152, 160, 164, 172, 182, 184, 186, 195, 204, 210, 217, 236, 238, 243, 268, 270, 270, 298, 306, 314, 319, 332, 346, 365, 378, 385, 401, 427, 429, 436, 442, 474, 475, 491, 495, 507, 521, 529, 535, 685, 693, 756, 764], "ζ = 1/2": [61, 61, 70, 79, 81, 88, 92, 94, 100, 103, 106, 112, 133, 142, 144, 148, 153, 161, 171, 181, 182, 186, 188, 190, 197, 201, 205, 206, 224, 228, 254, 261, 269, 275, 299, 313, 325, 333, 338, 349, 355, 359, 385, 396, 437, 438, 440, 444, 498, 499, 500, 503, 510, 511, 515, 516, 703, 707, 751, 752]}, "(0, ζ, 0)": {"ζ = 0": [0, 0, 0, 82, 82, 95, 102, 109, 109, 110, 114, 117, 117, 123, 140, 141, 147, 148, 161, 161, 164, 170, 181, 181, 184, 201, 215, 219, 225, 241, 247, 251, 274, 281, 291, 313, 315, 323, 346, 359, 366, 373, 388, 400, 411, 415, 428, 444, 458, 472, 477, 491, 498, 528, 536, 542, 673, 690, 758, 769], "ζ = 1/4*": [45, 49, 78, 83, 88, 90, 93, 97, 108, 111, 116, 117, 120, 127, 130, 139, 147, 154, 164, 167, 174, 181, 186, 188, 190, 198, 206, 228, 234, 247, 252, 261, 267, 271, 296, 312, 319, 327, 337, 356, 360, 379, 398, 402, 408, 410, 430, 442, 471, 474, 483, 497, 500, 526, 531, 538, 681, 694, 754, 766], "ζ = 1/2": [73, 73, 79, 79, 81, 81, 94, 94, 102, 102, 117, 117, 122, 122, 154, 154, 158, 158, 174, 174, 176, 176, 182, 182, 196, 196, 219, 219, 243, 243, 253, 253, 275, 275, 306, 306, 322, 322, 343, 343, 377, 377, 393, 393, 416, 416, 435, 435, 474, 474, 508, 508, 513, 513, 524, 524, 697, 697, 754, 754]}, "(0, 0, ζ)": {"ζ = 0": [0, 0, 0, 82, 86, 93, 107, 109, 109, 110, 117, 117, 123, 127, 140, 142, 147, 148, 154, 161, 161, 174, 181, 184, 193, 195, 219, 221, 225, 241, 242, 260, 272, 274, 281, 304, 315, 323, 346, 359, 369, 373, 399, 400, 411, 415, 428, 444, 461, 466, 473, 490, 499, 528, 536, 542, 673, 688, 758, 769], "ζ = 1/4*": [32, 34, 64, 74, 81, 92, 98, 101, 110, 116, 121, 126, 128, 133, 137, 141, 141, 147, 155, 159, 160, 177, 181, 185, 194, 197, 210, 215, 229, 244, 244, 259, 271, 274, 281, 308, 316, 317, 335, 354, 370, 384, 398, 407, 411, 417, 428, 440, 462, 467, 483, 490, 497, 524, 536, 539, 678, 689, 758, 767], "ζ = 1/2": [57, 57, 62, 62, 90, 90, 106, 106, 113, 113, 120, 120, 132, 132, 136, 136, 149, 149, 152, 152, 173, 173, 190, 190, 191, 191, 205, 205, 238, 238, 253, 253, 268, 268, 298, 298, 316, 316, 337, 337, 384, 384, 402, 402, 421, 421, 430, 430, 464, 464, 491, 491, 509, 509, 537, 537, 687, 687, 762, 762]}}, "density_of_states": {"bin_width_cm-1": 40, "percent_of_modes": [0, 6, 14, 10, 12, 6, 8, 4, 6, 6, 5, 4, 7, 3, 0, 0, 0, 3, 3, 1]}, "mean_frequency_cm-1": 290, "mean_frequency_by_element_cm-1": {"Sr": 129, "Sm": 146, "Nb": 246, "O": 376}, "debye_temperature_of_the_mean_frequency_K": 557, "widest_gap_cm-1": 131, "branch_groups": [{"branches": 48, "range_cm-1": [0, 447], "kinetic_energy_percent": {"O": 51, "Sr": 25, "Sm": 12, "Nb": 12}}, {"branches": 8, "range_cm-1": [458, 542], "kinetic_energy_percent": {"O": 97}}, {"branches": 2, "range_cm-1": [673, 708], "kinetic_energy_percent": {"O": 93}}, {"branches": 2, "range_cm-1": [751, 769], "kinetic_energy_percent": {"O": 99}}], "zero_point_energy_meV_per_atom": 54.0, "vibrational_free_energy_meV_per_atom": {"50 K": 54, "100 K": 51, "200 K": 39, "298 K": 18, "600 K": -85, "1000 K": -278}, "vibrational_entropy_J_per_K_mol_atoms": {"50 K": 2.0, "100 K": 7.0, "200 K": 16.7, "298 K": 24.3, "600 K": 39.9, "1000 K": 52.2}, "isochoric_heat_capacity_J_per_K_mol_atoms": {"50 K": 4.4, "100 K": 10.4, "200 K": 17.4, "298 K": 20.6, "600 K": 23.6, "1000 K": 24.5}, "isochoric_specific_heat_at_298_K_J_per_g_K": 0.401, "mean_on_site_force_constant_N_per_m": {"Sr": 107, "Sm": 241, "Nb": 419, "O": 162}, "rms_displacement_along_one_axis_at_298_K_Å": {"Sr": 0.09, "Sm": 0.068, "Nb": 0.06, "O": 0.095}, "rms_displacement_along_one_axis_at_0_K_Å": {"Sr": 0.042, "Sm": 0.031, "Nb": 0.032, "O": 0.061}, "rms_displacement_by_axis_at_298_K_Å": {"Sr": {"a": 0.089, "b": 0.089, "c": 0.091}, "Sm": {"a": 0.069, "b": 0.066, "c": 0.07}, "Nb": {"a": 0.06, "b": 0.06, "c": 0.06}, "O": {"a": 0.093, "b": 0.095, "c": 0.096}}}, "structure": {"cell": {"a": 5.845, "b": 5.969, "c": 10.15, "beta": 124.89}, "sites": [["Sr", "4e", 0.2599, 0.0428, 0.7491], ["Sm", "2a", 0, 0, 0], ["Nb", "2d", 0.5, 0, 0.5], ["O", "4e", 0.1789, 0.0313, 0.2695], ["O", "4e", 0.2712, 0.6898, 0.0454], ["O", "4e", 0.3653, 0.2258, 0.0515]], "relaxed_in": "r²SCAN", "starting_structure": "a calculated one from the Materials Project"}, "ground_state": {"method": "r²SCAN", "program": "our DFT code", "energy_above_hull_meV_per_atom": 0, "magnetic_order_without_4f_moments": "none"}, "notes_on_the_results": {"notes": ["The optical frequencies at Γ are without the shift of the longitudinal modes, which takes none above the highest.", "The zone's boundary is listed only where a wave doubles the cell. The softest mode there has 36% of its kinetic energy on Sm, 34% on Sr, 18% on O and 12% on Nb, and moves the atoms mostly along a.", "The remaining notes are on the crystal's structure and ground state.", "Learned potentials relaxed some other structures of this formula and put them higher, and DFT didn't calculate them, so one may still be lower."]}, "run_times": {"this_property": ["Our DFT code, r²SCAN single point, 37 runs (20 atoms, 32 k-points): 15 to 34 s each on 4 vCPUs (AMD EPYC), summing to 13 min.", "Our DFT code, r²SCAN single point, 108 runs (40 atoms, 16 k-points): 11 to 27 s each on 16 vCPUs, summing to 28 min.", "Our DFT code, r²SCAN DFPT permittivity and Born charges with their ground state (20 atoms, 36 k-points, 144-point k-mesh for the field's response in a reduced basis): 2.7 min on 16 vCPUs (AMD EPYC).", "phonopy, phonon spectrum and thermal properties from given force constants (20 atoms): 5 s on 4 vCPUs (AMD EPYC).", "phonopy, phonon density of states from given force constants (20 atoms): 3 s on 4 vCPUs (AMD EPYC).", "phonopy, phonon dispersion from given force constants (20 atoms): 2 s on 4 vCPUs (AMD EPYC).", "Together these used 9.0 vCPU-hours."]}}